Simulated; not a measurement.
{"formula": "HfTaNb2", "space_group": "P4/mmm", "property": "electric field gradients and quadrupole couplings", "method": {"name": "r²SCAN", "program": "dft", "known_error": "In our tests on 74 crystals, 83 quadrupole couplings of various elements lay typically 10% from the measured ones, and within 25% four times in five, though small ones can be far off."}, "notes": ["The gradients are for atoms at rest. Vzz is the tensor's principal value of largest size. A coupling is the size of eQVzz/h, for the isotope's tabulated quadrupole moment Q (Stone, IAEA, INDC(NDS)-0833, 2021).", "Spin–orbit coupling is left out, which can move the gradients at and beside Hf and Ta. In our tests it moved some heavy elements' by next to nothing, and Bi's in Bi₂Se₃ by over half."], "caution": "Some of these results are doubtful; see the notes after them.", "values": {"sites": {"Hf": {"Vzz_1e21_V_per_m2": -3.37, "asymmetry": 0.0, "isotope": "177Hf", "quadrupole_coupling_size_MHz": 274, "highest_NQR_line_MHz": 58.8}, "Ta": {"Vzz_1e21_V_per_m2": 8.37, "asymmetry": 0.0, "isotope": "181Ta", "quadrupole_coupling_size_MHz": 641, "highest_NQR_line_MHz": 137}, "Nb": {"Vzz_1e21_V_per_m2": 0.58, "asymmetry": 0.0, "Vzz_axis": "along c (towards a neighbouring Nb)", "isotope": "93Nb", "quadrupole_coupling_size_MHz": 4.49, "highest_NQR_line_MHz": 0.748}}}, "structure": {"cell": {"a": 3.335, "c": 6.854}, "sites": [["Hf", "1a", 0, 0, 0], ["Ta", "1b", 0, 0, 0.5], ["Nb", "2h", 0.5, 0.5, 0.271]], "relaxed_in": "r²SCAN", "starting_structure": "a calculated one from the Alexandria database"}, "ground_state": {"method": "r²SCAN", "program": "dft", "energy_above_hull_meV_per_atom": 68, "magnetic_order": "none"}, "notes_on_the_results": {"notes": ["By Löwdin's projections, Nb's d orbitals hold 4.42 electrons, and dxy + dx²−y² − (dxz + dyz)/2 − dz² is 0.00, with z along the axis of Vzz. These counts move charge from anions to cations, so they compare only between sites with like neighbours, and to about 0.03 electron. A positive imbalance makes Vzz more positive, but uneven p orbitals, which aren't counted, often outweigh it.", "At Hf and Ta, a coarser mesh of k-points may change the gradient by up to a quarter, or by 0.04 × 10²¹ V/m² where it is small."]}, "run_times": {"this_property": ["r²SCAN single point with electric field gradients (4 atoms, 12,716 k-points): 17 s on 16 vCPUs (AMD EPYC).", "r²SCAN single point with electric field gradients (4 atoms, 5,202 k-points): 19 s on 4 vCPUs (AMD EPYC).", "r²SCAN single point (4 atoms, 2,744 k-points): 22 s on 4 vCPUs (AMD EPYC).", "Together these used 7.3 vCPU-minutes."]}}